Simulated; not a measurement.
{"formula": "V2Rh5Ga", "space_group": "Pbam", "property": "relaxed structure and formation energy", "method": {"name": "r²SCAN", "program": "dft", "known_error": "On magnetic metals in our tests, it missed measured formation enthalpies by 0.08 eV per atom and volumes by 2% on average. Its competing phases and elements may have used any of our builds. Put on one zero, their energies agreed within 0.13 meV per atom in nine of ten, but about one magnetic run in fifty ended in another state."}, "notes": ["A learned potential took the relaxation's first steps, and DFT finished it. No distortion of lower symmetry was looked for, except any that an order of spins or orbitals brings, so the crystal may be unstable against one.", "The hull is built from a list of measured and predicted phases of these elements, in the same method. Most of those were relaxed by a learned potential and then loosely by DFT, which in a few left the potential's cell as it was.", "In our tests the cohesive energies of 22 transition metals missed by 0.4 eV per atom on average, and a compound carries its elements' errors in proportion.", "The states at the Fermi level are averaged over about 0.1 eV.", "A label such as Rh1 counts that element's sites, in the structure's order.", "The formation energy is relative to bcc V, fcc Rh and α-Ga.", "Our list of phases has no other structure of this formula, so none was compared.", "r²SCAN can give a metal moments that are too large, or that the real one lacks, and can choose the wrong order."], "caution": "Some of these results are doubtful; see the notes after them.", "structure": {"cell": {"a": 5.325, "b": 10.498, "c": 3.879}, "sites": [["V", "4g", 0.1881, 0.1392, 0], ["Rh", "2b", 0, 0, 0.5], ["Rh", "4g", 0.2064, 0.3854, 0], ["Rh", "4h", 0.0563, 0.7461, 0.5], ["Ga", "2d", 0, 0.5, 0.5]], "relaxed_in": "r²SCAN", "before_relaxation": {"source": "a calculated one from the Alexandria database", "space_group": "Pbam", "cell": {"a": 5.37, "b": 10.593, "c": 3.913}, "sites": [["V", "4g", 0.1876, 0.1394, 0], ["Rh", "2b", 0, 0, 0.5], ["Rh", "4g", 0.2083, 0.3846, 0], ["Rh", "4h", 0.0548, 0.746, 0.5], ["Ga", "2d", 0, 0.5, 0.5]]}}, "values": {"formation_energy_eV_per_atom": -0.506, "energy_above_hull_meV_per_atom": 17, "cohesive_energy_eV_per_atom": 5.43, "band_gap_eV": 0.0, "states_at_fermi_level_per_eV_per_atom": 0.8, "unenhanced_sommerfeld_coefficient_mJ_per_K2_per_mol_of_atoms": 1.89, "density_g_per_cm3": 10.51, "volume_Å3_per_atom": 13.55, "magnetic_order": "antiferromagnetic", "kind_of_order_is_decided_in_this_method": false, "net_moment_μB_per_formula_unit": 0.0, "dimensions_of_bonding": 3, "is_polar": false, "nearest_neighbours_Å": {"Rh–Ga": 2.53, "V–Rh": 2.58}, "neighbours": {"V": "10 Rh at 2.58 to 2.77 Å and 2 Ga at 2.94 Å [cuboctahedron]", "Rh1": "4 V at 2.63 Å, 2 Ga at 2.66 Å and 6 Rh (2 at 2.68 and 4 at 2.77 Å) [cuboctahedron]", "Rh2": "2 Ga at 2.53 Å, 4 V at 2.58 to 2.77 Å and 6 Rh (2 at 2.74, 2 at 2.76 and 2 at 2.77 Å) [cuboctahedron]", "Rh3": "1 Ga at 2.60 Å, 4 V (2 at 2.62 and 2 at 2.63 Å) and 7 Rh at 2.66 to 2.76 Å [cuboctahedron]", "Ga": "8 Rh (4 at 2.53, 2 at 2.60 and 2 at 2.66 Å) and 4 V at 2.94 Å [cuboctahedron]"}, "shortest_distances_of_other_pairs_Å": {"V–V": 3.54, "Ga–Ga": 3.88}, "lowest_mixture_of_other_formulas": [{"formula": "VRh3", "space_group": "P6_3/mmc", "share_of_atoms": 0.5, "formation_energy_eV_per_atom": -0.424, "structure_is_from": "the Materials Project"}, {"formula": "Rh2VGa", "space_group": "I4/mmm", "share_of_atoms": 0.5, "formation_energy_eV_per_atom": -0.622, "structure_is_from": "OQMD"}], "energy_above_that_mixture_meV_per_atom": 17}, "notes_on_the_results": {"notes": ["The VRh₃ in the mixture lies 9 meV per atom below a measured form, which is in space group Pm-3m (COD 1523066).", "The magnetic order is undecided, since the lowest states are too close to rank with confidence."]}, "run_times": {"relaxation_and_ground_state": ["The learned potential PET-OMat, first guess at the structure, which DFT may not use (16 atoms): 9 s on 4 vCPUs (AMD EPYC).", "r²SCAN single point, 2 runs (16 atoms): 10 s (168 k-points, light settings) and 19 s (48 k-points, spin-polarised) on 4 vCPUs (AMD EPYC).", "r²SCAN single point, 18 runs (spin-polarised): from 9 s (16 atoms, 168 k-points, light settings) to 3.4 min (64 atoms, 48 k-points, light settings) on 16 vCPUs, summing to 12 min.", "r²SCAN relaxation (16 atoms, 180 k-points, spin-polarised, 6 steps): 30 s on 16 vCPUs (AMD EPYC).", "r²SCAN single point, 2 runs (spin-polarised, light settings): 98 s (32 atoms, 90 k-points) and 2.0 min (16 atoms, 168 k-points) on 16 vCPUs (AMD EPYC).", "r²SCAN single point with band energies (32 atoms, 210 k-points, bands at 126 k-points, spin-polarised): 4.0 min on 16 vCPUs (Intel Xeon).", "Together these used 5.4 vCPU-hours."]}}